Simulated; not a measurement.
{"formula": "Cs2TeF6", "space_group": "P-3m1", "property": "refractive index and optical absorption", "method": {"name": "r²SCAN by independent particles, moved to HSE06's gap, without excitons, local fields, phonons or spin–orbit coupling", "program": "dft", "known_error": "In our tests on 54 crystals with direct gaps over 1.2 eV, it missed the refractive index measured below the gap by 3% on average, while Abbe numbers were about a quarter too high, and absorption near the edge was often only half the measured."}, "notes": ["If p, d or f levels of Te form a band edge, spin–orbit coupling mixes them, which can brighten a weak or forbidden transition, though not one that parity forbids, and can shrink the spread between polarisations.", "The onsets rest on HSE06's gap, which is too narrow in such halides, and leave out excitons, which lower a real edge and so take back part of that error. In our tests on five, that gap lay from 1.5 eV under the measured edge of absorption to 0.3 above it.", "The remaining notes are on the crystal's structure and ground state.", "The gap of a halide in r²SCAN is typically 25 to 35% too narrow, by our tests.", "With spin–orbit coupling a gap in r²SCAN is usually too narrow, so it needn't be nearer the real one than the gap without."], "caution": "Some of these results are doubtful; see the notes after them.", "values": {"refractive_index_at_long_wavelengths": 1.63, "electronic_permittivity": 2.67, "refractive_index_at_589_nm": 1.66, "refractive_index_at_589_nm_by_polarisation": {"across c": 1.66, "along c": 1.65}, "birefringence_at_long_wavelengths": 0.015, "birefringence_at_589_nm": 0.011, "abbe_number": 33, "onset_of_direct_absorption_at_1_per_μm_eV": 5.21, "onset_above_band_gap_eV": 0.09, "onset_of_direct_absorption_at_10_per_μm_eV": 5.27, "direct_absorption_at_589_nm_per_μm": 0, "efficiency_of_an_ideal_solar_cell_0.5_μm_thick_by_direct_absorption_percent": 0.0}, "structure": {"cell": {"a": 6.477, "c": 4.997}, "sites": [["Cs", "2d", "1/3", "2/3", 0.2983], ["Te", "1a", 0, 0, 0], ["F", "6i", 0.1568, 0.8432, 0.7757]], "relaxed_in": "r²SCAN", "starting_structure": "a calculated one, made by putting other elements into a structure from the Materials Project or the Crystallography Open Database and relaxing it with the learned potential PET-OMat"}, "ground_state": {"method": "r²SCAN", "program": "dft", "energy_above_hull_meV_per_atom": 36, "magnetic_order": "none"}, "notes_on_the_results": {"notes": ["Every transition is moved up by 0.89 eV, which makes the least direct gap 5.21 eV, as in HSE06. The band gap in HSE06 is 5.12 eV, and without phonons nothing is absorbed between the two.", "The transition across r²SCAN's least direct gap, at A, is weak: its Kane energy 2|p|²/m is 0.85 eV, as a mean over polarisations (0.00 across c and 2.5 along c). The first transition at that point whose mean Kane energy is 1 eV or more lies 0.80 eV higher. But absorption is strong just above that gap, so the transition across the least direct gap doesn't describe the edge.", "Some polarisation reaches 1 per μm at 5.21 eV, and at 5.60 eV all of them do, a spread of 0.38 eV. By axis, it is first reached at 5.60 eV across c and 5.21 eV along c.", "Up to 12 eV, the mean ε₂, smoothed by 0.1 eV, has 5 peaks, of which the lowest in energy and the most prominent are 2.7 at 5.5 eV, 6.2 at 6.2 eV, 4.1 at 9.1 eV and 4.8 at 10.0 eV.", "Spin–orbit coupling, which is left out, narrows the least direct gap by 0.18 eV, and may move the onsets by as much.", "The remaining notes are on the crystal's structure and ground state.", "The crystal lies 36 meV per atom above another structure of this formula, one from our own calculations in space group P31c."]}, "run_times": {"this_property": ["HSE06 single point with band energies (9 atoms, 36 k-points, bands at 3 k-points): 10 s on 16 vCPUs (Intel Xeon).", "r²SCAN single point with independent-particle optics (9 atoms, 150 k-points, 74 bands, k·p interpolation between the k-points): 26 s on 4 vCPUs (Intel Xeon).", "r²SCAN single point with independent-particle optics (9 atoms, 150 k-points, 1 k-point for the optics, 19 empty bands): 12 s on 4 vCPUs (Intel Xeon).", "Together these used 5.2 vCPU-minutes."]}}